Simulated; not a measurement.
{"formula": "Hf2SnC", "space_group": "R3m", "property": "plasma frequency and Fermi velocity", "method": {"name": "r²SCAN", "program": "The DFT code and BoltzTraP2 26.3.1", "known_error": "In our tests on 28 metals, its plasma frequencies missed the measured ones by 13% in the median and were mostly too high, most of all in the magnets Fe and FeSn, at 1.7 and 2.6 times the measured."}, "notes": ["BoltzTraP2 interpolated the bands from 319 irreducible k-points. The sums over the Fermi surface are at 300 K, without spin–orbit coupling. The plasma frequency is Drude's, unscreened. All electrons are taken to have one mean free path λ, which isn't calculated. Correlations that make electrons heavier are left out."], "caution": "The crystal's structure or ground state is in some doubt; see the notes after the results.", "values": {"plasma_frequency_eV": 5.29, "rms_fermi_velocity_1e5_m_per_s": 7.56, "resistivity_times_mean_free_path_1e-16_ohm_m2": 14.5, "lowest_plasma_frequency_eV": 3.16, "highest_plasma_frequency_eV": 6.08, "resistivity_times_mean_free_path_along_best_axis_1e-16_ohm_m2": 11.2, "resistivity_times_mean_free_path_along_worst_axis_1e-16_ohm_m2": 35.7}, "structure": {"cell": {"a": 3.318, "c": 21.847}, "sites": [["Hf", "3a", 0, 0, 0], ["Hf", "3a", 0, 0, 0.2206], ["Sn", "3a", 0, 0, 0.4429], ["C", "3a", 0, 0, 0.6113]], "relaxed_in": "r²SCAN", "starting_structure": "a calculated one from the Alexandria database"}, "ground_state": {"method": "r²SCAN", "program": "dft", "energy_above_hull_meV_per_atom": 18, "magnetic_order": "none"}, "notes_on_the_results": {"notes": ["The plasma frequency is 6.08 eV in the ab plane and 3.16 along c, with a root mean square of 5.29. On their own k-mesh, these sums have 0.32 states per eV and atom at the Fermi level.", "The resistivity times λ is 11.2 × 10⁻¹⁶ Ω m² in the ab plane and 35.7 along c, with a harmonic mean of 14.5.", "The remaining notes are on the crystal's structure and ground state.", "The crystal lies 18 meV per atom above another structure of this formula, one from the Materials Project in space group P6_3/mmc."]}, "run_times": {"this_property": ["r²SCAN single point with band energies, 3 runs (4 atoms, 722 k-points): from 13 s (bands at 132 k-points) to 27 s (bands at 320 k-points) on 4 vCPUs, summing to 59 s.", "BoltzTraP2, band interpolation and Boltzmann transport, 2 runs (4 atoms, 3 bands): 8 s (132 irreducible k-points) and 8 s (319 irreducible k-points) on 4 vCPUs (Intel Xeon).", "Together these used 5.0 vCPU-minutes."]}}